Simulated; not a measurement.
{"formula": "BiTiNbO6", "space_group": "P-31c", "property": "electric field gradients and quadrupole couplings", "method": {"name": "r²SCAN", "program": "dft", "known_error": "In our tests on 74 crystals, 83 quadrupole couplings of various elements lay typically 10% from the measured ones, and within 25% four times in five, though small ones can be far off."}, "notes": ["The gradients are for atoms at rest. Vzz is the tensor's principal value of largest size. A coupling is the size of eQVzz/h, for the isotope's tabulated quadrupole moment Q (Stone, IAEA, INDC(NDS)-0833, 2021, and for Bi arXiv:2503.19488). The gradients are calculated with harder PAW data than usual, which can change the gradients at elements other than Bi by about a tenth.", "Spin–orbit coupling is left out, which can move the gradients at and beside Bi. In our tests it moved some heavy elements' by next to nothing, and Bi's in Bi₂Se₃ by over half.", "The remaining notes are on the crystal's structure and ground state.", "With spin–orbit coupling a gap in r²SCAN is usually too narrow, so it needn't be nearer the real one than the gap without."], "structure": {"cell": {"a": 5.216, "c": 9.884}, "sites": [["Bi", "2b", 0, 0, 0], ["Ti", "2c", "1/3", "2/3", 0.25], ["Nb", "2d", "2/3", "1/3", 0.25], ["O", "12i", 0.0036, 0.3707, 0.1412]], "relaxed_in": "r²SCAN", "starting_structure": "a calculated one from the Alexandria database"}, "values": {"sites": {"Bi": {"Vzz_1e21_V_per_m2": -6.65, "asymmetry": 0.0, "Vzz_axis": "along c", "isotope": "209Bi", "quadrupole_coupling_size_MHz": 67.9, "highest_NQR_line_MHz": 11.3}, "Ti": {"Vzz_1e21_V_per_m2": 0.38, "asymmetry": 0.0, "isotope": "49Ti", "quadrupole_coupling_size_MHz": 2.26, "highest_NQR_line_MHz": 0.484}, "Nb": {"Vzz_1e21_V_per_m2": 3.53, "asymmetry": 0.0, "isotope": "93Nb", "quadrupole_coupling_size_MHz": 27.3, "highest_NQR_line_MHz": 4.55}, "O": {"Vzz_1e21_V_per_m2": 3.54, "asymmetry": 0.28, "isotope": "17O", "quadrupole_coupling_size_MHz": 2.19, "highest_NQR_line_MHz": 0.647}}}, "ground_state": {"method": "r²SCAN", "program": "dft", "energy_above_hull_meV_per_atom": 21, "magnetic_order": "none"}, "notes_on_the_results": {"notes": ["By Löwdin's projections, Bi's p orbital along the axis of Vzz holds 0.48 electrons, and the two across it 0.46 each on average. These counts move charge from anions to cations, so they compare only between sites with like neighbours, and to about 0.03 electron. In our tests an imbalance of under 0.2 electron followed the gradient poorly.", "The remaining notes are on the crystal's structure and ground state.", "Another structure of this formula, one from the Materials Project in space group P1, lies 11 meV per atom below the crystal.", "Without spin–orbit coupling, a wide gap in r²SCAN of an oxide of Bi is typically within about 10% of the measured edge of absorption."]}, "run_times": {"this_property": ["r²SCAN single point with electric field gradients (18 atoms, 196 k-points, 800 eV cutoff): 21 s on 4 vCPUs (AMD EPYC).", "r²SCAN single point (18 atoms, 196 k-points): 16 s on 4 vCPUs (AMD EPYC).", "Together these used 2.5 vCPU-minutes."]}}